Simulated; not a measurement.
{"formula": "AgNiPdF6", "space_group": "P4_2nm", "property": "electric field gradients and quadrupole couplings", "method": {"name": "r²SCAN+U (U = 2.4 eV on Ni)", "program": "our DFT code", "known_error": "In our tests on 74 crystals, none a known magnet or with a U, 83 quadrupole couplings lay typically 10% from the measured ones, but small ones can be far off, and in four salts with nearly degenerate d orbitals Fe's Mössbauer splittings were mostly 1.6 to 3 times too large."}, "notes": ["The gradients are for atoms at rest. Vzz is the tensor's principal value of largest size. A coupling is the size of eQVzz/h, for the isotope's tabulated quadrupole moment Q (Stone, IAEA, INDC(NDS)-0833, 2021). A site's number counts its element's sites in the structure's order.", "The gradient at Ni is less sure than the known error says. In our repeats of gradients over 0.3 × 10²¹ V/m² that passed our other checks, our DFT code's and VASP's sizes differed by over a quarter at 17 of 48 sites of Ni and 12 of 44 of Ir, against 4% of all others.", "The gradients are those of the magnetic state, whose order, uneven filling of the orbitals or slight distortion can give a site a gradient or an asymmetry that the structure's symmetry forbids. Where it makes a site's atoms differ, the largest is given. An NQR line leaves out the hyperfine field of that order, which would split it.", "The remaining notes are on the crystal's structure and ground state.", "r²SCAN+U can choose the wrong magnetic order, or give one to a crystal that really has none."], "caution": "Some of these results are doubtful; see the notes after them.", "structure": {"cell": {"a": 4.843, "c": 10.087}, "sites": [["Ag", "2a", 0, 0, 0], ["Ni", "2a", 0, 0, 0.335], ["Pd", "2a", 0, 0, 0.6712], ["F", "4c", 0.1863, 0.1863, 0.4976], ["F", "4c", 0.1957, 0.1957, 0.186], ["F", "4c", 0.2127, 0.2127, 0.8257]], "relaxed_in": "r²SCAN+U (U = 2.4 eV on Ni)", "starting_structure": "a calculated one from the Alexandria database"}, "values": {"sites": {"Ag": {"Vzz_1e21_V_per_m2": 17.2, "asymmetry": 0.18}, "Ni": {"Vzz_1e21_V_per_m2": -3.74, "asymmetry": 0.02, "Vzz_axis": "at right angles to c (towards a neighbouring F)", "isotope": "61Ni", "quadrupole_coupling_size_MHz": 14.7, "highest_NQR_line_MHz": 7.33}, "Pd": {"Vzz_1e21_V_per_m2": null}, "F1": {"Vzz_1e21_V_per_m2": -11.3, "asymmetry": 0.59}, "F2": {"Vzz_1e21_V_per_m2": 11.5, "asymmetry": 0.9}, "F3": {"Vzz_1e21_V_per_m2": -10.6, "asymmetry": 0.97}}}, "ground_state": {"method": "r²SCAN+U", "program": "our DFT code", "energy_above_hull_meV_per_atom": 72, "magnetic_order": "ferrimagnetic", "kind_of_order_is_decided_in_this_method": false}, "notes_on_the_results": {"notes": ["In 10²¹ V/m², Vzz comes out as +2.32 (asymmetry 0.26) at Pd. That isn't given as a value, since it's what is left of large parts that cancel, on which our codes have disagreed.", "Among the atoms of Ni, Vzz lies along 2 different directions.", "By Löwdin's projections, Ni's d orbitals hold 8.17 electrons, and dxy + dx²−y² − (dxz + dyz)/2 − dz² is −0.02, with z along the axis of Vzz. These counts move charge from anions to cations, so they compare only between sites with like neighbours, and to about 0.03 electron. A positive imbalance makes Vzz more positive, but uneven p orbitals, which aren't counted, often outweigh it.", "At Ag, F1, F2 and F3, a coarser mesh of k-points may change the gradient by up to a quarter, or by 0.04 × 10²¹ V/m² where it is small.", "Where the asymmetry is near 1, Vzz's sign and axis say little.", "The remaining notes are on the crystal's structure and ground state.", "The magnetic order is undecided, since the lowest states are too close to rank with confidence.", "The electrons with a U may settle in several states, and this is the lowest that a search found in this cell.", "The crystal comes out as a metal with its U, which suits insulators: a U favours moments, and an order of charges or orbitals that would open a gap can be missed."]}, "run_times": {"this_property": ["Our DFT code, r²SCAN+U single point with electric field gradients, 2 runs (18 atoms, spin-polarised): 67 s (384 k-points) and 2.0 min (784 k-points) on 16 vCPUs (AMD EPYC).", "Our DFT code, r²SCAN+U single point (18 atoms, 384 k-points, spin-polarised): 66 s on 16 vCPUs (AMD EPYC).", "Together these used 67 vCPU-minutes."]}}